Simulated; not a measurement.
{"formula": "BaPb2CdBr8", "space_group": "P2/m", "property": "orbital make-up of the electronic states", "method": {"name": "r²SCAN+rVV10, with Löwdin's projections of the states", "program": "our DFT code", "known_error": "In our tests on 61 crystals, our DFT code and VASP agreed within 0.05 eV on a centre and 1 point on a share nine times in ten, but another choice of orbitals often changes a share by 10 to 60% of itself, and typically moves a centre by 0.1 eV, or by 0.3 for an early metal's d and 0.7 for a metal's p."}, "notes": ["Our DFT code projects the states on free atoms' orbitals, made orthogonal by Löwdin's method, and our own script averages over energy, so counts and shares are approximate.", "A shell's centre is the mean energy of the middle 80% of its filled states, over all its element's atoms, and its marks are the means around their 10% and 90% points. Its count includes its share of the bonds, so a formally empty shell has one too.", "In our tests against measurement (in arXiv:1505.05245 and arXiv:2007.11150), r²SCAN put the d states of Zn and Cd 1.6 to 3.2 eV too high.", "Energies are from the valence-band top, and states are counted down to −17 eV. A shell may have gaps between its marks, so its centre is a mean and needn't be a level. Weight in a distant band can pull a mark far out, and the centre too.", "The shares of the highest filled and the lowest empty state are means over any states that are degenerate with them. Those within 0.3 eV can differ, since a flatter band nearby can outweigh that state.", "The empty d shell of Ba is projected on for the shares, and not for the counts.", "The d shell of Ba is wide enough to take in part of the neighbours' states, so its weight in the filled states can be too high.", "These states are calculated without spin–orbit coupling, which would split Ba 5p, Br 4p and Pb 6p.", "The remaining notes are on the crystal's structure and ground state.", "Without spin–orbit coupling, the gap in r²SCAN+rVV10 of a halide of Tl or Pb is typically about 10% too narrow.", "With spin–orbit coupling a gap in r²SCAN+rVV10 is usually too narrow, so it needn't be nearer the real one than the gap without."], "caution": "Some of these results are doubtful; see the notes after them.", "values": {"filled_shells": {"Ba 5p": {"electrons_per_atom": 6.0, "centre_eV": -11.68, "lower_mark_eV": -12.3, "upper_mark_eV": -11.6}, "Pb 6s": {"electrons_per_atom": 2.0, "centre_eV": -6.45, "lower_mark_eV": -7.9, "upper_mark_eV": -0.7}, "Pb 6p": {"electrons_per_atom": 1.3, "centre_eV": null, "lower_mark_eV": null, "upper_mark_eV": -1.7}, "Cd 4d": {"electrons_per_atom": 10.0, "centre_eV": -7.53, "lower_mark_eV": -7.7, "upper_mark_eV": -7.4}, "Br 4p": {"electrons_per_atom": 5.6, "centre_eV": -1.63, "lower_mark_eV": -3.1, "upper_mark_eV": -0.6}}, "shares_within_0.3_eV_of_the_valence_band_top_percent": {"Br 4p": 83, "Pb 6s": 15, "Cd 4d": 1, "the rest": 1}, "shares_within_0.3_eV_of_the_conduction_band_bottom_percent": {"Pb 6p": 34, "Br 4p": 16, "Ba 5d": 3, "the rest": 46}, "shares_of_the_highest_filled_state_percent": {"Br 4p": 82, "Pb 6s": 17, "Cd 4d": 1}, "shares_of_the_lowest_empty_state_percent": {"Pb 6p": 34, "Br 4p": 14, "Ba 5d": 5, "the rest": 47}}, "structure": {"cell": {"a": 6.776, "b": 9.023, "c": 6.978, "beta": 90.56}, "sites": [["Ba", "1a", 0, 0, 0], ["Pb", "2l", 0.5, 0.2654, 0.5], ["Cd", "1b", 0, 0.5, 0], ["Br", "2m", 0.2561, 0, 0.6223], ["Br", "2n", 0.2291, 0.5, 0.6613], ["Br", "4o", 0.2484, 0.282, 0.1408]], "relaxed_in": "r²SCAN+rVV10", "starting_structure": "a calculated one from the Alexandria database"}, "ground_state": {"method": "r²SCAN+rVV10", "program": "our DFT code", "energy_above_hull_meV_per_atom": 81, "magnetic_order": "none"}, "notes_on_the_results": {"notes": ["Part of Pb 6p lies far down, among the s bands, which pull its lower mark down to −14.0 eV, and can pull its centre too, which comes out at −3.89 eV, so neither is given as a value.", "The highest energy at which Ba 5p holds most of the states is −11.61 eV, and the next band begins 3.80 eV above that.", "The rest of the states lies in shells that aren't named, such as most elements' outer s, or in no orbital, as between the atoms. At the conduction-band bottom it is so large that the named shells are a poor description. Most metals' empty p shells aren't projected on, so their neighbours' counts and shares take in part of that weight."]}, "run_times": {"this_property": ["Our DFT code, r²SCAN+rVV10 single point with density of states, 2 runs (12 atoms, 48 k-points, 384-point k-mesh for the density of states): 56 to 60 s each on 16 vCPUs (Intel Xeon).", "Of these, the runs added for the analysis of the shells (methods run: r²SCAN+rVV10) used 16 vCPU-minutes.", "Of these, the runs added for the analysis of the band edges (methods run: r²SCAN+rVV10) used 15 vCPU-minutes.", "A calculation may also rest on runs that weren't added for it."]}}